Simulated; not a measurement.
{"formula": "Cs2Th(AsO4)2", "space_group": "I4_1/amd", "property": "band gap", "method": {"name": "HSE06, without phonons or spin–orbit coupling, but for the values that name the coupling", "program": "dft"}, "notes": ["The change that spin–orbit coupling makes to the gap is from HSE06 made self-consistent with it.", "Coordinates of k are in the reciprocal axes of the conventional cell."], "structure": {"origin_choice": 2, "cell": {"a": 7.367, "c": 18.557}, "sites": [["Cs", "8c", 0, 0, 0], ["Th", "4b", 0, 0.25, 0.375], ["As", "8e", 0, 0.25, 0.1995], ["O", "16h", 0, 0.0663, 0.605], ["O", "16h", 0, 0.0729, 0.2573]], "relaxed_in": "r²SCAN", "starting_structure": "a measured one from the Crystallography Open Database"}, "values": {"band_gap_eV": 5.37, "gap_type": "indirect", "valence_top_at": "zone-boundary point k = (0.5, 0, 0.5)", "conduction_bottom_at": "Γ", "least_direct_gap_eV": 5.55, "least_direct_gap_at": "Γ", "band_gap_with_spin_orbit_eV": 5.36, "least_direct_gap_with_spin_orbit_eV": 5.41}, "ground_state": {"method": "r²SCAN", "program": "dft", "energy_above_hull_meV_per_atom": 0, "band_gap_eV": 4.36, "band_gap_with_spin_orbit_eV": 4.35, "magnetic_order": "none"}, "notes_on_the_results": {"on_the_method": {"known_error": "In our tests on crystals other than halides to which it gave 4 to 6 eV, HSE06 missed 14 measured band gaps by 0.4 eV on average, nearly always too narrow, and 28 edges of absorption by as much, either way."}}, "run_times": {"this_property": ["HSE06 single point with band energies, 2 runs (26 atoms, 9 k-points): 27 s (bands at 1 k-point) and 40 s (bands at 4 k-points) on 16 vCPUs (AMD EPYC).", "HSE06+SOC single point with band energies (26 atoms, 9 k-points, bands at 1 k-point): 97 s on 32 vCPUs (AMD EPYC).", "Together these used 70 vCPU-minutes."]}}